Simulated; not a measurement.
{"formula": "Sr2WN3", "space_group": "P-1", "property": "relaxed structure and formation energy", "method": {"name": "r²SCAN", "program": "dft", "known_error": "On compounds other than oxides and halides in our tests, it missed measured formation enthalpies by 0.06 eV per atom and volumes by 1.6% on average. Its competing phases and elements may have used any of our builds. Put on one zero, their energies agreed within 0.13 meV per atom in nine of ten, but about one magnetic run in fifty ended in another state."}, "notes": ["A learned potential took the relaxation's first steps, and DFT finished it. No distortion of lower symmetry was looked for, except any that an order of spins or orbitals brings, so the crystal may be unstable against one.", "The values with spin–orbit coupling rest on a further run, with no atom moved. All the others leave it out.", "The hull is built from a list of measured and predicted phases of these elements, in the same method. Most of those were relaxed by a learned potential and then loosely by DFT, which in a few left the potential's cell as it was.", "In our tests the cohesive energies of 22 transition metals missed by 0.4 eV per atom on average, and a compound carries its elements' errors in proportion.", "A label such as Sr1 counts that element's sites, in the structure's order.", "The formation energy is relative to fcc Sr (ferromagnetic in r²SCAN, unlike the real metal; the moments lower that metal by about 8 meV per Sr atom), bcc W and N₂ molecules.", "Our list of phases has no other structure of this formula, so none was compared.", "The gap in r²SCAN is typically 20 to 30% too narrow, by our tests."], "structure": {"cell": {"a": 5.939, "b": 6.154, "c": 6.884, "alpha": 72.69, "beta": 68.51, "gamma": 63.92}, "sites": [["Sr", "2i", 0.0822, 0.1923, 0.1815], ["Sr", "2i", 0.3457, 0.5648, 0.2892], ["W", "2i", 0.3482, 0.0629, 0.6935], ["N", "2i", 0.0988, 0.3662, 0.7548], ["N", "2i", 0.3129, 0.9036, 0.4917], ["N", "2i", 0.4106, 0.829, 0.9239]], "relaxed_in": "r²SCAN", "before_relaxation": {"source": "a guess, made by putting other elements into another crystal's structure, and relaxing or resizing it with learned potentials", "space_group": "P-1", "cell": {"a": 5.896, "b": 6.166, "c": 6.817, "alpha": 72.92, "beta": 68.32, "gamma": 64.16}, "sites": [["Sr", "2i", 0.0814, 0.1951, 0.1766], ["Sr", "2i", 0.3426, 0.5624, 0.2934], ["W", "2i", 0.3524, 0.0625, 0.691], ["N", "2i", 0.109, 0.371, 0.7466], ["N", "2i", 0.3093, 0.8999, 0.4944], ["N", "2i", 0.4069, 0.8271, 0.9247]]}}, "values": {"formation_energy_eV_per_atom": -1.087, "energy_above_hull_meV_per_atom": 31, "cohesive_energy_eV_per_atom": 5.41, "band_gap_eV": 1.15, "gap_is_direct": false, "least_direct_gap_eV": 1.19, "density_g_per_cm3": 6.42, "volume_Å3_per_atom": 17.29, "magnetic_order": "none", "formation_energy_with_spin_orbit_eV_per_atom": -1.079, "band_gap_with_spin_orbit_eV": 1.16, "least_direct_gap_with_spin_orbit_eV": 1.19, "dimensions_of_bonding": 3, "is_polar": false, "nearest_neighbours_Å": {"W–N": 1.82, "Sr–N": 2.55}, "neighbours": {"Sr1": "7 N (6 at 2.55 to 2.82 and 1 at 3.33 Å) and 3 W (1 at 3.29, 1 at 3.32 and 1 at 3.36 Å) [1 more N at 3.89 Å]", "Sr2": "7 N at 2.55 to 3.40 Å [2 more N at 3.95 to 3.96 Å]", "W": "4 N at 1.82 to 2.03 Å and 1 W at 2.73 Å [WN₄ tetrahedron, uneven bonds, angles 95 to 119°]", "N1": "1 W at 1.85 Å and 5 Sr at 2.55 to 3.40 Å", "N2": "2 W at 2.01 and 2.03 Å (85° apart) and 4 Sr at 2.71 to 3.03 Å", "N3": "1 W at 1.82 Å and 5 Sr (4 at 2.55 to 2.82 and 1 at 3.33 Å)"}, "shortest_distances_of_other_pairs_Å": {"Sr–Sr": 3.43}, "lowest_mixture_of_other_formulas": [{"formula": "Sr5W2N7", "space_group": "P-1", "share_of_atoms": 0.778, "formation_energy_eV_per_atom": -1.16, "structure_is_by_analogy": true}, {"formula": "Sr3W2N6", "space_group": "I4/mmm", "share_of_atoms": 0.204, "formation_energy_eV_per_atom": -1.064, "structure_is_by_analogy": true}, {"formula": "W", "share_of_atoms": 0.018}], "energy_above_that_mixture_meV_per_atom": 31}, "notes_on_the_results": {"notes": ["Through its 7 N, Sr1 shares a face with 1 Sr, edges with 9 Sr and 3 W, and corners with 5 Sr and 3 W. Through its 7 N, Sr2 shares faces with 2 Sr, edges with 7 Sr and 3 W, and corners with 5 Sr and 3 W. Through its 4 N, W shares edges with 6 Sr and 1 W, and corners with 6 Sr.", "The relaxed crystal is itself among the listed phases, one built by analogy with a form of Sr₂CrN₃.", "No moments survive from a start with parallel spins.", "The band gap is indirect, from a point near k = (0, 0.24, −0.39) to a point near k = (0.04, −0.29, 0.19). At their nearest, the two edges' k-points lie 0.22 Å⁻¹ apart. The least direct gap lies at a point near k = (0.03, −0.3, 0.21). Here k is in the reciprocal axes of the conventional cell."]}, "run_times": {"relaxation_and_ground_state": ["The learned potential PET-MAD, first guess at the structure, which DFT may not use (12 atoms): 14 s on 4 vCPUs (AMD EPYC).", "r²SCAN single point, 2 runs (12 atoms): 10 s (36 k-points) and 20 s (48 k-points, spin-polarised) on 4 vCPUs (AMD EPYC).", "r²SCAN single point (12 atoms, 210 k-points): 13 s on 16 vCPUs (AMD EPYC).", "r²SCAN relaxation (12 atoms, 48 k-points, 6 steps): 8 s on 16 vCPUs (AMD EPYC).", "r²SCAN single point with band energies (12 atoms, 48 k-points, bands at 198 k-points): 17 s on 16 vCPUs (AMD EPYC).", "r²SCAN single point with band energies (12 atoms, 48 k-points, bands at 31 k-points): 16 s on 4 vCPUs (AMD EPYC).", "r²SCAN+SOC single point with band energies (12 atoms, 36 k-points, bands at 16 k-points): 12 s on 16 vCPUs (AMD EPYC).", "Together these used 17 vCPU-minutes."]}}